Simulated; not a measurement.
{"formula": "TlSrTaS4", "space_group": "P2_1/m", "property": "spin–orbit splittings at the band edges", "method": {"name": "r²SCAN with spin–orbit coupling", "program": "dft", "known_error": "In our tests on 11 semiconductors with no atom heavier than tellurium, r²SCAN's split-off energies were typically 5% under the measured ones (in Carrier and Wei, arXiv:cond-mat/0403409), while its gaps are usually too narrow, and its spin splittings have had only one test against measurement (Sakano et al., arXiv:1205.3005)."}, "notes": ["The bands, and so the gap, were made self-consistent with spin–orbit coupling, with no atom moved.", "The crystal has an inversion, which with time reversal keeps every level twofold, so no band's spins are split.", "Coordinates of k are in the reciprocal axes of the conventional cell.", "The remaining notes are on the crystal's structure and ground state.", "The gap in r²SCAN+rVV10 is typically 20 to 30% too narrow, by our tests."], "structure": {"cell": {"a": 7.011, "b": 6.821, "c": 8.623, "beta": 107.68}, "sites": [["Tl", "2e", 0.229, 0.25, 0.4345], ["Sr", "2e", 0.2655, 0.25, 0.943], ["Ta", "2e", 0.7137, 0.25, 0.8088], ["S", "2e", 0.9051, 0.25, 0.073], ["S", "2e", 0.9081, 0.25, 0.6412], ["S", "4f", 0.4987, 0.0093, 0.2361]], "relaxed_in": "r²SCAN+rVV10", "starting_structure": "a calculated one from the Alexandria database"}, "values": {"r²SCAN_gap_without_the_coupling_eV": 2.77, "r²SCAN_gap_with_the_coupling_eV": 2.74, "valence_top_at": "near k = (0.17, 0, 0)", "conduction_bottom_at": "near k = (0.08, 0, 0.25)", "valence_spin_splitting_meV": 0, "valence_spin_splitting_coefficient_α_eV_Å": 0, "conduction_spin_splitting_meV": 0, "conduction_spin_splitting_coefficient_α_eV_Å": 0}, "ground_state": {"method": "r²SCAN+rVV10", "program": "dft", "energy_above_hull_meV_per_atom": 24, "magnetic_order": "none"}, "notes_on_the_results": {"notes": ["Without the coupling, neither edge is a threefold level that lies clear of the other bands, so no split-off energy is given."]}, "run_times": {"this_property": ["r²SCAN single point, 2 runs (14 atoms): 8 s (24 k-points) and 25 s (96 k-points) on 4 vCPUs (Intel Xeon).", "r²SCAN single point with band energies (14 atoms, 24 k-points, bands at 75 k-points): 16 s on 16 vCPUs (Intel Xeon).", "r²SCAN single point with band energies (14 atoms, 24 k-points, bands at 27 k-points): 20 s on 4 vCPUs (Intel Xeon).", "r²SCAN+SOC single point with band energies (14 atoms, 24 k-points, with a search for the band edges over many further k-points): 18 s on 16 vCPUs (Intel Xeon).", "Together these used 13 vCPU-minutes."]}}